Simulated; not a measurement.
{"formula": "Y4HfN5", "space_group": "I4", "property": "surface energy and work function", "of": {"face": "(0 0 1)", "terminations": ["Y4HfN5, with Y4HfN5 at 2.41 Å beneath it as cut", "Y4HfN5, with Y4HfN5 at 2.41 Å beneath it as cut"]}, "method": {"name": "r²SCAN on a slab", "program": "dft", "known_error": "In our r²SCAN tests, work functions were 0.2 eV too low on average and up to 0.7 (37 faces of 16 crystals), and five elements' mean surface energies within 21% of measurement; compounds' are untested."}, "notes": ["The surface stress is rough: in our test on one face of a metal, it went from 0.8 to 1.9 N/m with the mesh and the thickness.", "The cut breaks 20.8 Y–Y (3.39 to 3.41 Å), 13.9 Y–Hf (3.38 to 3.42 Å), 13.9 Y–N (2.41 Å) and 3.5 Hf–N (2.33 to 2.48 Å) bonds per nm², for the two new faces together.", "The slab's two sides end in the same planes, but their atoms may lie differently, so its energy and stress are their means, and any pair of numbers has one for each.", "The slab is bare and stoichiometric. A learned potential (PET-OMat) chose its cut and starting positions, from which r²SCAN relaxed it, with its middle held. A reconstruction may have been missed, and no other thickness was tried.", "The values leave out spin–orbit coupling."], "caution": "Some of these results are doubtful; see the notes after them.", "values": {"mean_surface_energy_J_per_m2": 1.18, "work_function_eV": [1.7, 1.71], "mean_tensile_surface_stress_averaged_over_directions_N_per_m": 2.4, "outer_atoms_move_out_from_slab_middle_A": [{"Hf": -0.29, "N": -0.07, "Y": -0.03}, {"Hf": -0.22, "N": {"least": -0.21, "greatest": -0.05}, "Y": -0.03}]}, "structure": {"cell": {"a": 7.597, "c": 4.814}, "sites": [["Y", "8c", 0.1005, 0.2993, 0], ["Hf", "2a", 0, 0, 0.5067], ["N", "2a", 0, 0, -0.0091], ["N", "8c", 0.0942, 0.2839, 0.5002]], "relaxed_in": "r²SCAN", "starting_structure": "a calculated one from the Alexandria database", "slab": {"atoms": 50, "thickness_A": 12.0, "surface_cell": {"a": 7.6, "b": 7.6, "gamma": 90.0}}}, "ground_state": {"method": "r²SCAN", "program": "dft", "energy_above_hull_meV_per_atom": 12, "magnetic_order": "none"}, "notes_on_the_results": {"notes": ["Those differ slightly, which adds to the error of any difference between the runs, and can by itself fail a check."]}, "run_times": {"this_property": ["The learned potential PET-OMat, first guess at the structure, which DFT may not use (10 atoms): 8 s on 4 vCPUs (AMD EPYC).", "The learned potential PET-OMat, screening and relaxations of candidate slabs, 3 runs (at most 112 atoms): from 41 s (1 face) to 2.7 min (14 faces) on 16 vCPUs (AMD EPYC), summing to 4.2 min.", "r²SCAN relaxation in a fixed cell, 4 runs (cell with vacuum, 6 steps): from 47 s (50 atoms, 25 k-points) to 2.5 min (60 atoms, 28 k-points) on 16 vCPUs (AMD EPYC), summing to 5.7 min.", "r²SCAN single point, 5 runs: from 50 s (50 atoms, 64 k-points, cell with vacuum) to 2.4 min (60 atoms, 50 k-points, cell with vacuum) on 16 vCPUs (AMD EPYC), summing to 7.1 min.", "r²SCAN single point, 2 runs (10 atoms): 2.3 min (1,872 k-points) and 4.3 min (1,728 k-points) on 4 vCPUs.", "r²SCAN single point (30 atoms, 144 k-points, cell with vacuum): 63 s on 16 vCPUs (AMD EPYC).", "Together these used 5.3 vCPU-hours.", "These runs were for 4 cuts of its faces together."]}}